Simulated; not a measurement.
{"formula": "ZrRh4Al3", "space_group": "R-3m", "property": "relaxed structure and formation energy", "method": {"name": "r²SCAN", "program": "dft", "known_error": "On alloys and other crystals with few anions or none in our tests, it missed measured formation enthalpies by 0.05 eV per atom and volumes by 1.5% on average. Its competing phases and elements may have used any of our builds. Put on one zero, their energies agreed within 0.13 meV per atom in nine of ten, but about one magnetic run in fifty ended in another state."}, "notes": ["A learned potential took the relaxation's first steps, and DFT finished it. No distortion of lower symmetry was looked for, except any that an order of spins or orbitals brings, so the crystal may be unstable against one.", "The hull is built from a list of measured and predicted phases of these elements, in the same method. Most of those were relaxed by a learned potential and then loosely by DFT, which in a few left the potential's cell as it was.", "In our tests the cohesive energies of 22 transition metals missed by 0.4 eV per atom on average, and a compound carries its elements' errors in proportion.", "The states at the Fermi level are averaged over about 0.1 eV.", "A label such as Rh1 counts that element's sites, in the structure's order.", "The formation energy is relative to ω-Zr (lower in r²SCAN than its usual form), fcc Rh and fcc Al.", "Our list of phases has no other structure of this formula, so none was compared."], "values": {"formation_energy_eV_per_atom": -1.068, "energy_above_hull_meV_per_atom": 38, "cohesive_energy_eV_per_atom": 5.85, "band_gap_eV": 0.0, "states_at_fermi_level_per_eV_per_atom": 0.44, "unenhanced_sommerfeld_coefficient_mJ_per_K2_per_mol_of_atoms": 1.04, "density_g_per_cm3": 8.4, "volume_Å3_per_atom": 14.42, "magnetic_order": "none", "dimensions_of_bonding": 3, "is_polar": false, "nearest_neighbours_Å": {"Rh–Al": 2.54, "Zr–Rh": 2.7}, "neighbours": {"Zr": "8 Rh (6 at 2.70 and 2 at 2.72 Å) and 6 Al at 3.10 Å", "Rh1": "7 Al (1 at 2.56, 3 at 2.63 and 3 at 2.65 Å), 1 Zr at 2.72 Å and 6 Rh (3 at 3.01 and 3 at 3.02 Å)", "Rh2": "5 Al (1 at 2.54, 3 at 2.63 and 1 at 2.87 Å), 3 Zr at 2.70 Å and 3 Rh at 3.02 Å", "Al1": "8 Rh (2 at 2.54 and 6 at 2.63 Å) and 6 Al at 3.03 Å", "Al2": "8 Rh at 2.56 to 2.87 Å, 3 Al at 3.03 Å and 3 Zr at 3.10 Å"}, "lowest_mixture_of_other_formulas": [{"formula": "RhAl", "space_group": "Pm-3m", "share_of_atoms": 0.5, "formation_energy_eV_per_atom": -1.167, "structure_is_from": "the Materials Project"}, {"formula": "Rh2ZrAl", "space_group": "I4/mmm", "share_of_atoms": 0.5, "formation_energy_eV_per_atom": -1.044, "structure_is_from": "OQMD"}], "energy_above_that_mixture_meV_per_atom": 38}, "structure": {"cell": {"a": 4.323, "c": 21.383}, "sites": [["Zr", "3a", 0, 0, 0], ["Rh", "6c", 0, 0, 0.1274], ["Rh", "6c", 0, 0, 0.381], ["Al", "3b", 0, 0, 0.5], ["Al", "6c", 0, 0, 0.247]], "relaxed_in": "r²SCAN", "before_relaxation": {"source": "a calculated one from the Alexandria database", "space_group": "R-3m", "cell": {"a": 4.355, "c": 21.583}, "sites": [["Zr", "3a", 0, 0, 0], ["Rh", "6c", 0, 0, 0.1276], ["Rh", "6c", 0, 0, 0.3817], ["Al", "3b", 0, 0, 0.5], ["Al", "6c", 0, 0, 0.2475]]}}, "notes_on_the_results": {"notes": ["No lower state came from starting with parallel spins."]}, "run_times": {"relaxation_and_ground_state": ["The learned potential PET-MAD, first guess at the structure, which DFT may not use (8 atoms): 12 s on 4 vCPUs (AMD EPYC).", "r²SCAN single point, 5 runs (8 atoms): from 6 s (256 k-points, light settings) to 12 s (864 k-points) on 4 vCPUs (AMD EPYC), summing to 46 s.", "r²SCAN relaxation (8 atoms, 392 k-points, 6 steps): 8 s on 16 vCPUs (AMD EPYC).", "r²SCAN single point with band energies (8 atoms, 500 k-points, bands at 229 k-points): 8 s on 16 vCPUs (AMD EPYC).", "Together these used 8.1 vCPU-minutes."]}}